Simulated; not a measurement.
{"formula": "LiLaZr2N4", "space_group": "Cmcm", "property": "spin–orbit splittings at the band edges", "method": {"name": "r²SCAN with spin–orbit coupling", "program": "dft", "known_error": "In our tests on 11 semiconductors with no atom heavier than tellurium, r²SCAN's split-off energies were typically 5% under the measured ones (in Carrier and Wei, arXiv:cond-mat/0403409), while its gaps are usually too narrow, and its spin splittings have had only one test against measurement (Sakano et al., arXiv:1205.3005)."}, "notes": ["The bands, and so the gap, were made self-consistent with spin–orbit coupling, with no atom moved.", "The crystal has an inversion, which with time reversal keeps every level twofold, so no band's spins are split.", "Coordinates of k are in the reciprocal axes of the conventional cell."], "caution": "The crystal's structure or ground state is in some doubt; see the notes after the results.", "values": {"r²SCAN_gap_without_the_coupling_eV": 0.4, "r²SCAN_gap_with_the_coupling_eV": 0.4, "valence_top_at": "Γ", "conduction_bottom_at": "zone-boundary point k = (0, 1, 0)", "valence_spin_splitting_meV": 0, "valence_spin_splitting_coefficient_α_eV_Å": 0, "conduction_spin_splitting_meV": 0, "conduction_spin_splitting_coefficient_α_eV_Å": 0}, "structure": {"cell": {"a": 3.321, "b": 10.902, "c": 11.127}, "sites": [["Li", "4c", 0, 0.1626, 0.25], ["La", "4c", 0, 0.8968, 0.25], ["Zr", "8f", 0, 0.3652, 0.5569], ["N", "4a", 0, 0, 0], ["N", "4c", 0, 0.5645, 0.25], ["N", "8f", 0, 0.2611, 0.1086]], "relaxed_in": "r²SCAN", "starting_structure": "a calculated one from the Alexandria database"}, "ground_state": {"method": "r²SCAN", "program": "dft", "energy_above_hull_meV_per_atom": 0, "magnetic_order": "none"}, "notes_on_the_results": {"notes": ["Without the coupling, neither edge is a threefold level that lies clear of the other bands, so no split-off energy is given.", "The remaining notes are on the crystal's structure and ground state.", "In r²SCAN, a gap as narrow as this crystal's is often half the real one, or less."]}, "run_times": {"this_property": ["r²SCAN+SOC single point with band energies (16 atoms, 80 k-points, with a search for the band edges over many further k-points): 19 s on 16 vCPUs (Intel Xeon)."]}}